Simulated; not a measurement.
{"formula": "Eu3Si2S8", "space_group": "R-3c", "property": "magnetic ordering temperature, exchange couplings and magnons", "method": {"name": "r²SCAN+U (U = 5.4 eV on Eu) linear response, with a classical Monte Carlo", "program": "The DFT code and UppASD 6.0.2"}, "notes": ["The spins are turned slightly, with all the electrons free to relax, and the energy is mapped on E = −Σ J e·e over pairs of unit vectors, so a positive J favours parallel spins.", "The Curie–Weiss temperature is much rougher than an ordering temperature, and can have the wrong sign where couplings compete.", "A coupling's neighbours are the number of such pairs that an atom of its first site has, on average.", "The remaining notes are on the crystal's structure and ground state.", "r²SCAN can make the volume of a compound of divalent Eu 5% too small.", "r²SCAN can choose the wrong magnetic order in a metal."], "caution": "Some of these results are doubtful; see the notes after them.", "structure": {"cell": {"a": 8.967, "c": 26.558}, "sites": [["Eu", "18e", 0.315, 0, 0.25], ["Si", "12c", 0, 0, 0.1584], ["S", "12c", 0, 0, 0.0785], ["S", "36f", 0.0304, 0.2353, 0.6862]], "relaxed_in": "r²SCAN", "starting_structure": "a guess, made by putting other elements into another crystal's structure, and relaxing or resizing it with learned potentials"}, "values": {"curie_temperature_K": 19, "mean_field_temperature_K": 24, "curie_weiss_temperature_K": 24, "model_keeps_the_order": true, "magnon_bandwidth_meV": 2.7, "spin_wave_stiffness_meV_Å2": 9.6, "exchange_stiffness_pJ_per_m": 0.24, "mean_spins_with_what_they_induce_μB": {"Eu": 6.33}, "chief_couplings": [{"pair": "Eu–Eu", "distance_Å": 4.89, "neighbours": 2, "J_meV": 1.11}, {"pair": "Eu–Eu", "distance_Å": 5.26, "neighbours": 2, "J_meV": 0.39}, {"pair": "Eu–Eu", "distance_Å": 5.33, "neighbours": 4, "J_meV": -0.04}, {"pair": "Eu–Eu", "distance_Å": 5.39, "neighbours": 4, "J_meV": 0.48}, {"pair": "Eu–Eu", "distance_Å": 7.37, "neighbours": 4, "J_meV": 0.1}, {"pair": "Eu–Eu", "distance_Å": 8.93, "neighbours": 4, "J_meV": 0.11}]}, "ground_state": {"method": "r²SCAN", "program": "dft", "energy_above_hull_meV_per_atom": 0, "magnetic_order": "ferromagnetic"}, "notes_on_the_results": {"notes": ["Europium's couplings are weak, so they can be sensitive to the PAW data, to the U, and to the orbitals on which that acts, which here are orthogonalised pseudo-atomic ones.", "In this calculation it is a metal.", "All of one atom's couplings add up to: Eu +6.22 meV. The model fades them out between 12 and 24 Å, and each sum is of the faded ones, though the chief couplings are given whole.", "In the model this order is stable against every small turn, so no spiral, canting or other order lies lower.", "The magnons are from linear spin-wave theory without anisotropy. The higher magnons would be broadened by the electrons' spin flips.", "The response is on a k-mesh of 144 points, with a smearing of 0.1 eV. The DFT code warned that another state, with a gap, may lie lower.", "A metal's distant couplings converge slowly. In our test on 142 metals of up to 16 atoms, by the force theorem, a k-mesh 1.5 times as fine, with the couplings faded out by 36 Å, changed the mean-field temperature by a median 1%. It changed those stiffnesses and magnon speeds that we would give as values by a median 3%, and one in ten by over 14%, and it reversed the order's stability against small turns in 9 of the metals.", "The remaining notes are on the crystal's structure and ground state.", "The crystal's relaxation began in space group C2/c with 26 atoms in the primitive cell, and ended within 0.03 Å of the higher symmetry of space group R-3c.", "r²SCAN puts europium's filled 4f states too high, which often closes a gap, and then makes its magnetic order unreliable. In that functional the crystal's electrons nearly fill whole bands, so the real one may well be a semiconductor."]}, "run_times": {"this_property": ["r²SCAN+U single point (26 atoms, 3×3×3 k-mesh, spin-polarised, light settings): 91 s on 16 vCPUs (Intel Xeon).", "r²SCAN+U single point with exchange couplings (26 atoms, 144 k-points, spin-polarised): 20 min on 16 vCPUs (Intel Xeon).", "UppASD, classical Heisenberg Monte Carlo temperature scan with the model's ground state and spin waves (6 spins and 1,680 couplings per cell, supercells of some thousands of spins): 3.6 min on 2 vCPUs (AMD EPYC).", "Together these used 6.0 vCPU-hours."]}}